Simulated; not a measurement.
{"title": "H(g) + H* → H₂(g), at a surface C atom on H-covered diamond(110)", "sort": "abstraction by a radical", "process": "epitaxy on diamond from the vapour, or its doping, pretreatment or contamination", "equation": "H(g) + H* → H₂(g)", "surface": "H-covered diamond(110): unreconstructed. Each dangling bond bears H. The site is a surface C atom. In the equation, * marks a group on the surface.", "molecules": ["atomic hydrogen"], "series": [{"series": "abstraction by a radical, as the crystal changes (reaction: H(g) + H* → H₂(g); face: (110); cover of the other sites: H)", "what_changes": "the crystal", "here": "diamond, at a surface C atom"}, {"series": "abstraction by a radical, as the face changes (reaction: H(g) + H* → H₂(g); crystal: diamond; cover of the other sites: H; at a surface C atom)", "what_changes": "the face", "here": "(110)"}, {"series": "abstraction by a radical, as the reaction changes (crystal: diamond; face: (110); cover of the other sites: H; at a surface C atom)", "what_changes": "the reaction", "here": "H(g) + H* → H₂(g)"}], "method": {"slab": "The slab has 4 atomic layers, and was built at the bulk's r²SCAN+rVV10 lattice constants. Its lowest layer is held, as is the underside's ending of H. The top's reconstruction and cover were chosen, and weren't tested against others. For this record DFT relaxed all but the 48 held atoms of the slab's 144 (C₉₆H₄₈), in a periodic cell of 10.06 by 10.67 Å at 90° (1.07 nm²) that is 20 Å high.", "dft": "Plane-wave PAW DFT in our DFT code, with a cutoff of 510 eV (around which the plane waves fade out), a 2×2 mesh of k-points shifted from Γ by 0.5 and 0.5 of a step, Gaussian smearing of 0.02 eV and a dipole correction. Each gas is one molecule in a box, at the same cutoff. Structures were converged on r²SCAN+rVV10's own forces, to 0.03 eV/Å unless a doubt says otherwise, by our optimiser, in which a learned potential only chooses the next point. Each energy is then a single point with a search for lower electronic states, magnetic ones included. The values in HSE06-D3(BJ), rev-vdW-DF2, RPBE and ωB97M-V are such single points on r²SCAN+rVV10's structures, and not those methods' own minima or saddles. RPBE has no dispersion term, so can put a state that dispersion binds, as it does a large adsorbed molecule, far too high.", "search": "Paths were searched with the potential PET-MAD (PET-MAD-S 1.6, learned from r²SCAN without spin), with D3(BJ) added. From 1 choice of reacting atoms it relaxed 80 poses with the bonds half made, tried to climb from 1 of them to saddles, and drove the bonds from 10 other starts, and found 7 paths, repeats included. One of the lowest paths was then tried in DFT. Each saddle has a negative curvature in DFT, and was followed down on both sides. A lower path, or another reaction altogether, may exist. Any barrier between the gas and the path's start wasn't searched for in DFT.", "clusters": "A value “on a cluster” is the slab's in ωB97M-V, plus the named method's less ωB97M-V's on C4H11, which is cut from each structure around the reacting atoms, with H on its 7 cut bonds. A gas is its own cluster. Those runs are our DFT code's, all-electron and scalar-relativistic, with the functionals in x2c-TZVPPall with added diffuse functions, and with no counterpoise correction. CCSD(T) is on restricted Hartree–Fock orbitals, with a frozen core and frozen natural orbitals, in x2c-TZVPPall, and MP2 adds the step to x2c-QZVPPall with diffuse functions, without extrapolating. Whatever the cluster leaves out, such as most of a molecule's binding by dispersion, stays the hybrid's. As a test of the cut, the change from r²SCAN+rVV10 to ωB97M-V in the reaction energy differs by 0.04 eV between cluster and slab, or 9% of that value.", "zero_point_terms": "They are harmonic, from the vibrations of 8 atoms at and around the reacting bonds, with all the others held. Each is for r²SCAN+rVV10's own states, and needn't suit a method whose value is between others.", "warnings": "The optimiser's points go through the program's interface for dynamics, which can warn of a trajectory's energy whenever the search jumps to an unrelated structure. A real change of electronic state at a given structure shows against its single point, and is then listed as a doubt."}, "known_errors": ["This sort of step missed our check against measurements. Against 3 measured activation energies for an H atom to take hydrogen from silicon or diamond, with zero-point terms added and the lowest of our mechanisms for each, r²SCAN+rVV10 was off by 0.15 eV on average (131% of their mean size), and too low in each. Most of that error is diamond's, as silicon has almost no barrier.", "In 94 random steps of this kind, a second search with two to four times the tries found a path more than 0.1 eV lower, or one with no barrier, in 6, where barriers averaged 1.0 eV. Six slower ones hadn't ended, and neither search can find a mechanism that wasn't among its routes.", "On our structures, mostly of non-metals, VASP's single points repeated 133 of r²SCAN+rVV10's barriers to 0.008 eV on average (1% of their mean size), and 159 reaction energies to 0.012 eV (1%). A finer k-mesh moved such values by under 0.01 eV on average (under 1%), and by 0.17 eV at most.", "Energies are electronic ones, extrapolated to no smearing, with no zero-point, thermal or entropy terms and no spin–orbit coupling. They hold for this slab and coverage, and the slab's size wasn't varied for this case."], "reacting_bonds": {"site_and_mechanism": "the radical bonds to the H atom", "bonds_to_form": ["H145–H143"], "bonds_to_break": ["C11–H143"]}, "outcome": "One saddle was found on the path. The path's largest rise is from the path's end to the products apart.", "values": [{"quantity": "barrier", "definition": "The energy of the saddle less that of the path's start. That minimum lies above the reactants apart in CCSD(T) on a cluster and ωB97M-V, so there the rise from the gas is larger.", "eV": {"r²SCAN+rVV10": 0.03, "CCSD(T) on a cluster": 0.19, "HSE06-D3(BJ)": 0.07, "rev-vdW-DF2": -0.03, "RPBE": -0.01, "ωB97M-V": 0.13}, "agreement": "The slab's 4 methods with dispersion lie on both sides of zero, and span 0.16 eV.", "zero_point_term_to_add_eV": {"r²SCAN+rVV10": -0.07}}, {"quantity": "saddle's energy from the gas", "definition": "The energy of the saddle less that of the reactants apart. It's negative where the saddle lies below the gas's level.", "eV": {"r²SCAN+rVV10": -0.09, "CCSD(T) on a cluster": 0.25, "HSE06-D3(BJ)": 0.09, "rev-vdW-DF2": -0.18, "RPBE": 0.07, "ωB97M-V": 0.23}, "agreement": "The slab's 4 methods with dispersion disagree on the sign, and span 0.41 eV. RPBE, without dispersion, has the opposite sign to r²SCAN+rVV10. CCSD(T) on a cluster has the opposite sign to r²SCAN+rVV10.", "zero_point_term_to_add_eV": {"r²SCAN+rVV10": -0.06}}, {"quantity": "reverse barrier", "definition": "The energy of the saddle less that of the path's end.", "eV": {"r²SCAN+rVV10": 0.47, "CCSD(T) on a cluster": 0.58, "HSE06-D3(BJ)": 0.44, "rev-vdW-DF2": 0.43, "RPBE": 0.62, "ωB97M-V": 0.55}, "agreement": "The slab's 4 methods with dispersion span 0.12 eV, or 26% of r²SCAN+rVV10's value.", "zero_point_term_to_add_eV": {"r²SCAN+rVV10": -0.05}}, {"quantity": "largest rise", "definition": "Each method's own largest rise from one state to a later one, between the reactants and the products, among the states that it calculated. In r²SCAN+rVV10 it's from the path's end to the products apart.", "eV": {"r²SCAN+rVV10": 0.09, "CCSD(T) on a cluster": 0.25, "HSE06-D3(BJ)": 0.09, "rev-vdW-DF2": 0.09, "RPBE": 0.08, "ωB97M-V": 0.23}, "agreement": "The slab's 4 methods with dispersion span 0.14 eV.", "zero_point_term_to_add_eV": {"r²SCAN+rVV10": -0.07}}, {"quantity": "adsorption energy", "definition": "The energy of the path's start less that of the reactants apart. It's negative where the gas binds, before it reacts. Only places near the reacting sites were searched.", "eV": {"r²SCAN+rVV10": -0.12, "CCSD(T) on a cluster": 0.06, "HSE06-D3(BJ)": 0.01, "rev-vdW-DF2": -0.15, "RPBE": 0.08, "ωB97M-V": 0.1}, "agreement": "The slab's 4 methods with dispersion disagree on the sign, and span 0.25 eV, or 208% of r²SCAN+rVV10's value. RPBE, without dispersion, has the opposite sign to r²SCAN+rVV10. CCSD(T) on a cluster has the opposite sign to r²SCAN+rVV10.", "zero_point_term_to_add_eV": {"r²SCAN+rVV10": 0.01}}, {"quantity": "reaction energy", "definition": "The energy of the products apart less that of the reactants apart. It's negative where the step releases energy. The surface after was relaxed from this path's end, and may not be in its lowest form.", "eV": {"r²SCAN+rVV10": -0.48, "CCSD(T) on a cluster": -0.24, "HSE06-D3(BJ)": -0.26, "rev-vdW-DF2": -0.52, "RPBE": -0.57, "ωB97M-V": -0.22}, "agreement": "The slab's 4 methods with dispersion agree on the sign, and span 0.30 eV, or 63% of r²SCAN+rVV10's value. RPBE, without dispersion, has the same sign as r²SCAN+rVV10.", "zero_point_term_to_add_eV": {"r²SCAN+rVV10": -0.08}}, {"quantity": "reaction energy before anything leaves", "definition": "The energy of the path's end less that of the reactants apart.", "eV": {"r²SCAN+rVV10": -0.57, "CCSD(T) on a cluster": -0.33, "HSE06-D3(BJ)": -0.35, "rev-vdW-DF2": -0.61, "RPBE": -0.55, "ωB97M-V": -0.32}, "agreement": "The slab's 4 methods with dispersion agree on the sign, and span 0.29 eV, or 51% of r²SCAN+rVV10's value. RPBE, without dispersion, has the same sign as r²SCAN+rVV10.", "zero_point_term_to_add_eV": {"r²SCAN+rVV10": -0.01}}, {"quantity": "desorption energy of what leaves", "definition": "The energy of the products apart less that of the path's end. It includes the surface's relaxation afterwards, and no barrier to it was searched for.", "eV": {"r²SCAN+rVV10": 0.09, "CCSD(T) on a cluster": 0.1, "HSE06-D3(BJ)": 0.09, "rev-vdW-DF2": 0.09, "RPBE": -0.02, "ωB97M-V": 0.1}, "agreement": "The slab's 4 methods with dispersion agree on the sign, and span 0.01 eV.", "zero_point_term_to_add_eV": {"r²SCAN+rVV10": -0.07}}], "rate_constants": {"about": "log₁₀ of rates in s⁻¹ over one saddle at one site, by harmonic transition-state theory. Each takes its method's energies, and r²SCAN+rVV10's quantum vibrations of the atoms that the zero-point terms cover, with those under 50 cm⁻¹ raised to that. The spread is that of the methods with dispersion. It isn't the whole error, since tunnelling, other paths, anharmonic motion and the other atoms' entropy are left out. None is given where a barrier is too low for the theory, or from a molecule that the method binds by under 3kT. They haven't been checked against measurements, and aren't rates of growth or etching.", "tables": [{"of": "From the gas over the saddle. It's for a free site and an ideal gas at 1 Torr, and holds while adsorbed molecules mostly desorb again. None is given where they would mostly fill the site.", "rates": [{"celsius": 700, "log10_per_second": {"r²SCAN+rVV10": null, "CCSD(T) on a cluster": 4.3, "HSE06-D3(BJ)": 5.2, "rev-vdW-DF2": null, "RPBE": 5.3, "ωB97M-V": 4.4}}, {"celsius": 900, "log10_per_second": {"r²SCAN+rVV10": null, "CCSD(T) on a cluster": 4.5, "HSE06-D3(BJ)": 5.2, "rev-vdW-DF2": null, "RPBE": 5.3, "ωB97M-V": 4.6}}, {"celsius": 1100, "log10_per_second": {"r²SCAN+rVV10": null, "CCSD(T) on a cluster": 4.7, "HSE06-D3(BJ)": 5.3, "rev-vdW-DF2": null, "RPBE": 5.3, "ωB97M-V": 4.7}}]}]}, "notes": ["In the potential, 7 of the 7 paths that were found reached the product with no saddle."], "states": {"about": "All of these are r²SCAN+rVV10's, unless a key names another method. An atom's number is its place in the cell, and a bonded neighbour is any atom within about 1.3 times the sum of the covalent radii, which at a saddle can be a mere contact. Energies count from the surface before the step, with any arriving gas far away. An imaginary wavenumber is from DFT's curvature along a direction that the optimiser's model gave, so its size is a lower limit. Stiff vibrations are the harmonic ones above 1300 cm⁻¹, of the atoms around the reacting bonds alone. Atoms' moments are Hirshfeld's. A slab's gap and edges are those of the whole thin slab at its k-points, surface states and underside included, so they aren't the material's own. Those points omit Γ, so they can overstate even the slab's gap, and serve only to compare states. Where a molecule has no bound empty level, its LUMO is a state of its box. The dipole is the whole cell's, and is positive where its positive end is on top.", "in_order": [{"state": "the surface before the step", "is": "a minimum", "lengths_Å": {"C11–H143": 1.09}, "stiff_vibrations_per_cm": [1312, 1318, 1360, 1395, 3020, 3027, 3036], "bonded_neighbours_Å": {"C11": "H143 1.09, C6 1.52, C7 1.52, C35 1.53", "H143": "C11 1.09"}, "bader_charges_e": {"C11": 0.04, "H143": -0.04}, "gap_eV": {"r²SCAN+rVV10": 3.34, "HSE06-D3(BJ)": 3.82}, "band_edges_from_the_vacuum_eV": {"r²SCAN+rVV10": {"highest_filled": -4.0, "lowest_empty": -0.66}, "HSE06-D3(BJ)": {"highest_filled": -4.49, "lowest_empty": -0.67}}, "dipole_e_Å": -0.02}, {"state": "the arriving gas", "is": "an atom of H", "bonded_neighbours_Å": {"H145": "none"}, "bader_charges_e": {"H145": 0.0}, "moments_muB": {"molecule": 1.0, "H145": 1.0}}, {"state": "the path's start", "is": "a minimum", "energy_eV": -0.12, "lengths_Å": {"H145–H143": 1.48, "C11–H143": 1.12}, "stiff_vibrations_per_cm": [1303, 1319, 1337, 1378, 2554, 3032, 3034], "bonded_neighbours_Å": {"C11": "H143 1.12, C7 1.52, C6 1.52, C35 1.53", "H143": "C11 1.12", "H145": "none"}, "bader_charges_e": {"C11": 0.0, "H143": -0.01, "H145": -0.05}, "moments_muB": {"cell": 1.0, "H145": 0.71}, "gap_eV": {"r²SCAN+rVV10": 1.2, "HSE06-D3(BJ)": 2.14}, "dipole_e_Å": -0.14}, {"state": "the saddle", "is": "a saddle", "energy_eV": -0.09, "lengths_Å": {"H145–H143": 1.04, "C11–H143": 1.25}, "angles_deg": {"C11–H143–H145": 165}, "imaginary_wavenumber_per_cm": 873, "stiff_vibrations_per_cm": [1332, 1380, 1450, 3036, 3038], "bonded_neighbours_Å": {"C11": "H143 1.25, C7 1.51, C6 1.51, C35 1.52", "H143": "C11 1.25", "H145": "none"}, "bader_charges_e": {"C11": -0.07, "H143": 0.06, "H145": -0.13}, "moments_muB": {"cell": 1.0, "H145": 0.45, "C11": 0.25}, "gap_eV": {"r²SCAN+rVV10": 1.64, "HSE06-D3(BJ)": 2.42}, "dipole_e_Å": -0.23}, {"state": "the path's end", "is": "a minimum", "energy_eV": -0.57, "lengths_Å": {"H145–H143": 0.75, "C11–H143": 2.57}, "stiff_vibrations_per_cm": [1349, 1359, 3031, 3033, 4306], "bonded_neighbours_Å": {"C11": "C6 1.49, C7 1.49, C35 1.49", "H143": "H145 0.75", "H145": "H143 0.75"}, "bader_charges_e": {"C11": -0.09, "H143": 0.02, "H145": -0.03}, "moments_muB": {"cell": 1.0, "C11": 0.56}, "gap_eV": {"r²SCAN+rVV10": 2.25, "HSE06-D3(BJ)": 2.96}, "dipole_e_Å": -0.11}, {"state": "the surface after the step", "is": "a minimum", "stiff_vibrations_per_cm": [1349, 1356, 3029, 3031], "bonded_neighbours_Å": {"C11": "C6 1.49, C7 1.49, C35 1.49"}, "bader_charges_e": {"C11": -0.08}, "moments_muB": {"cell": 1.0, "C11": 0.58}, "gap_eV": {"r²SCAN+rVV10": 2.33, "HSE06-D3(BJ)": 3.05}, "band_edges_from_the_vacuum_eV": {"r²SCAN+rVV10": {"highest_filled": -3.56, "lowest_empty": -1.23}, "HSE06-D3(BJ)": {"highest_filled": -4.0, "lowest_empty": -0.95}}, "dipole_e_Å": -0.08}, {"state": "the leaving gas", "is": "a molecule of H₂", "lengths_Å": {"H145–H143": 0.74}, "stiff_vibrations_per_cm": [4434], "bonded_neighbours_Å": {"H143": "H145 0.74", "H145": "H143 0.74"}, "bader_charges_e": {"H143": 0.0, "H145": 0.0}, "homo_lumo_gap_eV": {"r²SCAN+rVV10": 10.91, "HSE06-D3(BJ)": 11.49}}]}, "structures": {"about": "Positions in Å of the reacting groups and the atoms that hold them, with the vacuum along +z. The slab is periodic in its plane, so two bonded atoms may be printed a cell apart. The minima and saddles are r²SCAN+rVV10's.", "the path's start": "C6 3.77 2.69 10.62; C7 6.29 2.69 10.62; C11 5.03 3.53 10.60; C35 5.03 4.45 9.39; H143 5.04 4.11 11.56; H145 5.19 4.38 13.01", "the saddle": "C6 3.77 2.69 10.62; C7 6.29 2.69 10.62; C11 5.03 3.52 10.58; C35 5.03 4.46 9.39; H143 5.03 4.07 11.70; H145 5.03 4.28 12.73", "the path's end": "C6 3.78 2.71 10.63; C7 6.28 2.71 10.63; C11 5.03 3.51 10.53; C35 5.03 4.46 9.38; H143 5.03 3.90 13.07; H145 5.03 3.88 13.82"}, "run_times": ["relaxations with the learned potential PET-MAD and D3(BJ) (144 atoms): 35 s on 8 vCPUs (AMD EPYC).", "search for the step's paths with the learned potential PET-MAD and D3(BJ) (145 atoms): 3,300 s on 16 vCPUs (AMD EPYC).", "r²SCAN+rVV10 relaxation in our DFT code, with the learned potential PET-MAD choosing the steps, 2 runs (143 to 144 atoms): 32 to 124 s each on 16 vCPUs (AMD EPYC).", "r²SCAN+rVV10 single point in our DFT code, with a search for lower electronic states, 5 runs (143 to 145 atoms): 73 to 201 s each on 16 vCPUs (AMD EPYC, Intel Xeon, Intel Xeon 6975P-C).", "r²SCAN+rVV10 relaxation of a molecule in our DFT code, with the learned potential PET-MAD choosing the steps, 2 runs (1 to 2 atoms): 35 to 44 s each on 8 vCPUs (AMD EPYC, Intel Xeon).", "r²SCAN+rVV10 single point of a molecule in our DFT code, with a search for lower electronic states, 2 runs (1 to 2 atoms): 16 to 34 s each on 8 vCPUs (AMD EPYC).", "r²SCAN+rVV10 search for saddles and their ends in our DFT code, with the learned potential PET-MAD choosing the steps (145 atoms): 2,175 s on 16 vCPUs (Intel Xeon).", "rev-vdW-DF2 single point of a molecule in our DFT code, with a search for lower electronic states, 2 runs (1 to 2 atoms): 9 to 10 s each on 8 vCPUs (AMD EPYC).", "RPBE single point of a molecule in our DFT code, with a search for lower electronic states, 2 runs (1 to 2 atoms): 6 to 7 s each on 8 vCPUs (AMD EPYC).", "HSE06-D3(BJ) single point of a molecule in our DFT code, with a search for lower electronic states, 2 runs (1 to 2 atoms): 8 to 10 s each on 8 vCPUs (AMD EPYC).", "ωB97M-V single point of a molecule in our DFT code, with a search for lower electronic states, 2 runs (1 to 2 atoms): 18 to 34 s each on 8 vCPUs (AMD EPYC).", "rev-vdW-DF2 single point in our DFT code, with a search for lower electronic states (144 atoms): 31 s on 16 vCPUs (AMD EPYC).", "RPBE single point in our DFT code, with a search for lower electronic states (144 atoms): 29 s on 16 vCPUs (AMD EPYC).", "HSE06-D3(BJ) single point in our DFT code, with a search for lower electronic states (144 atoms): 13 s on one H200.", "ωB97M-V single point in our DFT code, with a search for lower electronic states (144 atoms): 28 s on one H100.", "rev-vdW-DF2 single points on 4 structures in our DFT code, with a search for lower electronic states (145 atoms): 214 s on 16 vCPUs (AMD EPYC).", "RPBE single points on 4 structures in our DFT code, with a search for lower electronic states (145 atoms): 229 s on 16 vCPUs (Intel Xeon).", "HSE06-D3(BJ) single points on 4 structures in our DFT code, with a search for lower electronic states (145 atoms): 59 s on one H100.", "ωB97M-V single points on 4 structures in our DFT code, with a search for lower electronic states (145 atoms): 120 s on one H100.", "r²SCAN+rVV10 force constants by finite differences in our DFT code, 5 runs (143 to 145 atoms): 375 to 835 s each on 16 vCPUs (AMD EPYC, Intel Xeon).", "r²SCAN+rVV10 force constants by finite differences in our DFT code, 2 runs (1 to 2 atoms): 24 to 90 s each on 8 vCPUs (AMD EPYC, Intel Xeon).", "single points of a molecule or a capped cluster in HSE06-D3(BJ), ωB97M-V, r²SCAN+rVV10, in a triple-zeta basis, in our DFT code, 7 runs (1 to 15 atoms): 3 to 20 s each on 8 vCPUs (AMD EPYC, Intel Xeon).", "CCSD(T) of a molecule or a capped cluster in a triple-zeta basis, with MP2 in a quadruple-zeta one, in our DFT code, 7 runs (1 to 15 atoms): 2 to 189 s each on 8 vCPUs (AMD EPYC)."]}